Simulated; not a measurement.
{"series": "CHCCH* → CHC* + CH* on NiSi(111)", "what_changes": "the layer that covers the face", "about": "These values are gathered from the members' own records, and the series may have further members that aren't given here. A pair of members is compared in the methods that have both. The methods disagree on it if two put it in opposite orders, each by more than any stated margin, and it's otherwise too close to tell if one is within that margin. Signs are counted likewise. A percentage is null where the mean size is within the margin. Agreement between methods doesn't show that they're right.", "quantities": [{"quantity": "the top above the reactants, in eV", "methods_and_checks": ["Plane-wave PAW DFT. rev-vdW-DF2 made the structures and vibrations, from starts that learned potentials proposed, and r²SCAN+rVV10, optB88-vdW and RPBE are single points on those structures. optB88-vdW is close kin to rev-vdW-DF2, so their agreement shows little. RPBE has no dispersion, so it binds large fragments too weakly, to the slab and to each other. A star marks what is adsorbed. Energies are electronic, with no zero-point energy unless they say so. PET-MAD ran with D3 dispersion. A covered cell keeps its whole layer, and no barrier to getting through that is counted. Against 15 barriers of small molecules on Ru, Rh, Ir and NiAl, derived from measurements (three are those of functionals that match molecular beams, one of them RPBE), the mean absolute error was 0.41 eV (46% of the mean size) in rev-vdW-DF2, 0.50 (55%) in r²SCAN+rVV10, 0.35 (39%) in optB88-vdW and 0.16 (18%) in RPBE. On average rev-vdW-DF2 put the 7 from the gas 0.56 eV (77%) too low, the 5 splittings on the surface 0.29 eV (31%) too low and the 3 recombinations 0.28 eV (22%) too high. In rev-vdW-DF2, 29 differences between them of over 0.2 eV (0.87 on average) were 58% off, and 86% had the right sign. So rev-vdW-DF2 missed our pass mark (0.2 eV and 25%, with differences under 50% off and 85% right in sign). RPBE met it. Trends between faces are barely tested. No measured case had a halogen, a precursor or a large ligand, or was on Mo or a silicide. That check is of clean faces. Among spectators only two values were checked, water's binding among O on Ru and CO's barrier to burning among O on Rh (with 0.44 of a layer, against the measured 0.5), and the mean absolute error was 0.18 eV (20% of the mean size) in rev-vdW-DF2, 0.33 (37%) in r²SCAN+rVV10, 0.18 (21%) in optB88-vdW and 0.27 (30%) in RPBE. These are too few for a pass."], "members": [{"member": "none", "rev-vdW-DF2": 1.85, "r²SCAN+rVV10": 1.88, "optB88-vdW": 1.88, "RPBE": 2.02}, {"member": "Si*, 12 in the cell, or 10.4 a nm²", "note": "Its own record lists doubts.", "rev-vdW-DF2": 2.26, "r²SCAN+rVV10": 2.26, "optB88-vdW": 2.31, "RPBE": 2.13}, {"member": "O*, 15 in the cell, or 13.0 a nm²", "note": "Its own record lists doubts. ", "r²SCAN+rVV10": 2.47, "optB88-vdW": 2.45, "RPBE": 2.46}]}]}